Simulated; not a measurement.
{"subject": "Diffusion of P in place of Ni, with one Ni vacancy, along the (101) twin boundary of NiSi (MnP type)", "series": ["Vacancies, alone or with a guest, diffusing along the (101) twin boundary of NiSi (MnP type), in which the moving element changes", "Diffusion of P in place of Ni, with one Ni vacancy, along grain boundaries of NiSi (MnP type), in which the boundary changes"], "method": "Plane-wave PAW r²SCAN, at a cutoff of 480 eV, with no spin–orbit coupling, zero-point energy, tunnelling or entropy. The periodic cell has 224 sites and one defect, 10.1 Å from its images. Its size is fixed, as are the atoms at its second boundary, 13.3 Å away. The perfect crystal's cell has 96 sites, and meshes that are about as dense. A learned potential proposed the defect's forms and the hops between them, some of several atoms at once, within about 4.5 Å of the boundary. An optimiser of ours then relaxed on r²SCAN's forces the forms that might be lowest, and the forms and saddles of the lowest routes, aiming at 0.03 eV/Å, on 4 k-points and with a Gaussian smearing of 0.25 eV. Those runs had no spin. It passed by those of the host's hops that the potential, corrected by the case's DFT results, put about 0.3 eV or more under their route's top. For some lesser hop it found only a path that stays under the route's top, and no saddle. Hops in which atoms pass from site to site in a ring round the cell, or that take an antisite about half its width from the rest of the defect, were left out. Each relaxed hop was traced from end to end, in steps that move no atom by more than about 1 Å, so a short one may have no points but its ends and its top. No frequencies were calculated. Each energy is a single point on 21 k-points, with a search for lower electronic states, extrapolated from a smearing of 0.15 eV. There the program solves a few k-points and interpolates to the rest, and the search's trials take a coarser mesh. The other methods are such single points on r²SCAN's deciding structures, on 21 k-points, scaled to their own volume of NiSi: PBEsol (360 eV, lengths × 0.9978) and RPBE (360 eV, lengths × 1.0162). Lengths, charges and moments are r²SCAN's. A route is a chain of hops that carries P on without end, at least partly along the named direction, and its migration barrier is its highest point over that defect's lowest form. A guest and its vacancy or extra atom travel together, within about half the cell's width, so routes on which they part are left out. Of the host's atoms only Ni was sent from site to site, so forms and routes with antisites weren't sought, though any that turned up count. They could raise or lower the barrier. Each migration barrier counts from the lowest state in its own cell, so where the boundary binds the mover it can have a higher one than the crystal and still carry more.", "known_errors": "In random cases without a gap, a second search, twice as hard and on another potential, changed the easiest direction's value by 0.03 eV on average (2% of the mean value), and by over 0.1 eV in 4 of 32, and the other direction's by 0.02 eV on average (1% of the mean value), and by over 0.1 eV in 3 of 32. In tests, mostly of metals' grain boundaries, a new search in a cell of about twice the area changed the easiest direction's value by 0.15 eV on average (8% of the mean value), and by over 0.1 eV in 7 of 12, and the other direction's by 0.13 eV on average (6% of the mean value), and by over 0.1 eV in 3 of 11. One ordered boundary or interface at 0 K isn't a real one, which is more disordered and has many routes. ", "lab_check": "Too few measurements could be compared to pass or fail our migration barriers in conducting compounds. The mean error of r²SCAN was 1.56 eV for 3 loosely measured activation energies of guests in films of TiN (205% of their size, with all of ours too high). Such measurements disagree widely, and a film may have open gaps between its grains.", "clean_boundary": {"method": "r²SCAN", "crystal": "MnP type", "disorientation_deg": 85.01, "energy_J_m2": 0.573, "excess_volume_A": 0.15, "roomiest_hole_radius_A": 2.06, "roomiest_hole_radius_in_the_bulk_A": 1.93, "repeat_in_coincidence_cells": 2, "found_by": "A search of 978 trials on interatomic potentials, ranked by the learned PET-MAD, varied the grains' slide, the boundary's number of atoms and its repeat, at the crystal's composition. r²SCAN relaxed the lowest candidates, and this is the lowest of those that ended soundly, or the simplest that ties with it."}, "doubts": ["At the boundary a lone Ni vacancy's lowest route passes through antisites in r²SCAN. Those weren't sought systematically beside the guest, so the guest's barrier may be too high, and its values don't compare with that vacancy's.", "Some of these results are doubtful; see the notes after them."], "in_the_perfect_crystal": [{"defect": "P in place of Ni, with one Ni vacancy", "searched": {"PET-MAD": {"starts": 44, "forms": 32, "paths": 140}, "r²SCAN": {"forms": 4, "paths": 2}}, "forms": [{"form": "A", "P": {"neighbours_A": {"Ni": [2.16, 2.35, 2.44, 2.64], "Si": [2.34, 2.35, 2.57]}, "next_atom_beyond_those_A": 3.04, "Voronoi_volume_A3": 13.2, "from_the_nearest_Ni_site_A": 2.01, "Bader_charge_e": -0.92}, "antisites": ["P on Si, 2.4 Å from the empty site", "Si on Ni, 3.8 Å from the empty site"], "element_of_the_empty_site": "Ni", "emptiest_Ni_site_before_it_was_emptied": {"neighbours_A": {"Si": [2.26, 2.31, 2.31, 2.36, 2.39, 2.39], "Ni": [2.64, 2.64, 2.69, 2.69]}, "next_atom_beyond_those_A": 3.34, "Voronoi_volume_A3": 11.5}, "nearest_atom_to_that_site_now_A": 0.21, "P_to_that_A": 2.55, "host_atoms_well_off_their_sites": 1, "over_the_lowest_form_eV": {"r²SCAN": 0.0}}, {"form": "B", "P": {"neighbours_A": {"Si": [2.26, 2.31, 2.44, 2.45, 2.53, 2.69], "Ni": [2.47, 2.56]}, "next_atom_beyond_those_A": 3.06, "Voronoi_volume_A3": 13.1, "from_the_nearest_Ni_site_A": 0.29, "Bader_charge_e": -1.33}, "emptiest_Ni_site_before_it_was_emptied": {"neighbours_A": {"Si": [2.26, 2.31, 2.31, 2.36, 2.39, 2.39], "Ni": [2.64, 2.64, 2.69, 2.69]}, "next_atom_beyond_those_A": 3.34, "Voronoi_volume_A3": 11.5}, "nearest_atom_to_that_site_now_A": 2.12, "P_to_that_A": 2.84, "over_the_lowest_form_eV": {"r²SCAN": 0.53}}, {"form": "C", "P": {"neighbours_A": {"Ni": [2.14, 2.28], "Si": [2.24, 2.24, 2.46, 2.55]}, "next_atom_beyond_those_A": 2.94, "Voronoi_volume_A3": 12.9, "from_the_nearest_Ni_site_A": 0.45, "Bader_charge_e": -1.33}, "emptiest_Ni_site_before_it_was_emptied": {"neighbours_A": {"Si": [2.26, 2.31, 2.31, 2.36, 2.39, 2.39], "Ni": [2.64, 2.64, 2.69, 2.69]}, "next_atom_beyond_those_A": 3.34, "Voronoi_volume_A3": 11.5}, "nearest_atom_to_that_site_now_A": 2.04, "P_to_that_A": 2.91, "host_atoms_well_off_their_sites": 1, "over_the_lowest_form_eV": {"r²SCAN": 1.56}}], "main_hops": [{"hop": 1, "between_forms": ["B", "B"], "atoms_that_move_A": [["P", 3.01]], "P_at_the_top": {"neighbours_A": {"Si": [2.16, 2.17]}, "next_atom_beyond_those_A": 2.46, "Voronoi_volume_A3": 14.0, "Bader_charge_e": -1.36}, "top": "A saddle that converged only to 0.20 eV/Å.", "top_over_its_two_ends_eV": {"r²SCAN": [0.86, 0.86]}, "top_over_the_lowest_form_eV": {"r²SCAN": 1.39}}, {"hop": 2, "between_forms": ["B", "C"], "atoms_that_move_A": [["Ni", 2.23]], "Ni_at_the_top": {"neighbours_A": {"P": [2.12], "Si": [2.15, 2.18, 2.24]}, "next_atom_beyond_those_A": 2.61, "Voronoi_volume_A3": 12.8, "Bader_charge_e": -0.58}, "top_over_its_two_ends_eV": {"r²SCAN": [1.85, 0.82]}, "top_over_the_lowest_form_eV": {"r²SCAN": 2.38}}], "lowest_route_in_any_direction": {"hops_in_a_repeat": 6, "repeat_A": 3.35, "highest_hop": 2, "migration_barrier_eV": {"r²SCAN": 2.38, "PBEsol": 2.33, "RPBE": 2.04}}}], "at_the_boundary": [{"defect": "P in place of Ni, with one Ni vacancy", "searched": {"PET-MAD": {"starts": 212, "forms": 298, "paths": 613}, "r²SCAN": {"forms": 34, "paths": 21, "further_tops_looked_at": 8}}, "forms": [{"form": "A", "P": {"height_A": 0.16, "neighbours_A": {"Ni": [2.23, 2.36, 2.36], "Si": [2.43, 2.48, 2.7, 2.7]}, "next_atom_beyond_those_A": 3.13, "Voronoi_volume_A3": 15.1, "from_the_nearest_Ni_site_A": 2.03, "Bader_charge_e": -0.65}, "emptiest_Ni_site_before_it_was_emptied": {"height_A": 0.34, "neighbours_A": {"Si": [2.26, 2.31, 2.32, 2.38, 2.42], "Ni": [2.54, 2.58, 2.65, 2.78, 2.82]}, "next_atom_beyond_those_A": 3.23, "Voronoi_volume_A3": 12.2}, "nearest_atom_to_that_site_now_A": 2.03, "P_to_that_A": 2.03, "host_atoms_well_off_their_sites": 1, "over_the_lowest_form_eV": {"r²SCAN": 0.0}}, {"form": "B", "P": {"height_A": 0.16, "neighbours_A": {"Ni": [2.23, 2.36, 2.36], "Si": [2.43, 2.48, 2.7, 2.7]}, "next_atom_beyond_those_A": 3.13, "Voronoi_volume_A3": 15.1, "from_the_nearest_Ni_site_A": 1.54, "Bader_charge_e": -0.65}, "emptiest_Ni_site_before_it_was_emptied": {"height_A": 0.34, "neighbours_A": {"Si": [2.26, 2.31, 2.32, 2.38, 2.42], "Ni": [2.54, 2.58, 2.65, 2.78, 2.82]}, "next_atom_beyond_those_A": 3.23, "Voronoi_volume_A3": 12.2}, "nearest_atom_to_that_site_now_A": 1.54, "P_to_that_A": 1.54, "host_atoms_well_off_their_sites": 1, "over_the_lowest_form_eV": {"r²SCAN": 0.0}}, {"form": "C", "P": {"height_A": 0.28, "neighbours_A": {"Ni": [2.18, 2.19, 2.22, 2.43], "Si": [2.42]}, "next_atom_beyond_those_A": 2.99, "Voronoi_volume_A3": 14.4, "from_the_nearest_Ni_site_A": 2.17, "Bader_charge_e": -0.35}, "antisites": ["P on Si, 2.4 Å from the empty site"], "atoms_between_sites": ["Si", "Si", "Si"], "element_of_the_empty_site": "Ni", "emptiest_Ni_site_before_it_was_emptied": {"height_A": 0.34, "neighbours_A": {"Si": [2.26, 2.31, 2.32, 2.38, 2.42], "Ni": [2.54, 2.58, 2.65, 2.78, 2.82]}, "next_atom_beyond_those_A": 3.23, "Voronoi_volume_A3": 12.2}, "nearest_atom_to_that_site_now_A": 1.25, "P_to_that_A": 2.61, "host_atoms_well_off_their_sites": 2, "over_the_lowest_form_eV": {"r²SCAN": 0.07}}, {"form": "D", "P": {"height_A": 0.15, "neighbours_A": {"Ni": [2.18, 2.24, 2.24, 2.43], "Si": [2.39]}, "next_atom_beyond_those_A": 2.71, "Voronoi_volume_A3": 13.9, "from_the_nearest_Ni_site_A": 1.44, "Bader_charge_e": -0.6}, "emptiest_Ni_site_before_it_was_emptied": {"height_A": 0.34, "neighbours_A": {"Si": [2.26, 2.31, 2.32, 2.38, 2.42], "Ni": [2.54, 2.58, 2.65, 2.78, 2.82]}, "next_atom_beyond_those_A": 3.23, "Voronoi_volume_A3": 12.2}, "nearest_atom_to_that_site_now_A": 1.34, "P_to_that_A": 3.61, "host_atoms_well_off_their_sites": 2, "over_the_lowest_form_eV": {"r²SCAN": 0.18}}, {"form": "E", "P": {"height_A": 0.07, "neighbours_A": {"Ni": [2.21, 2.22, 2.29, 2.51], "Si": [2.44, 2.53, 2.65]}, "next_atom_beyond_those_A": 2.91, "Voronoi_volume_A3": 13.4, "from_the_nearest_Ni_site_A": 1.31, "Bader_charge_e": -0.6}, "emptiest_Ni_site_before_it_was_emptied": {"height_A": 0.34, "neighbours_A": {"Si": [2.26, 2.31, 2.32, 2.38, 2.42], "Ni": [2.54, 2.58, 2.65, 2.78, 2.82]}, "next_atom_beyond_those_A": 3.23, "Voronoi_volume_A3": 12.2}, "nearest_atom_to_that_site_now_A": 2.05, "P_to_that_A": 4.29, "host_atoms_well_off_their_sites": 1, "over_the_lowest_form_eV": {"r²SCAN": 0.33}}, {"form": "F", "P": {"height_A": 0.17, "neighbours_A": {"Ni": [2.21, 2.27, 2.36, 2.6], "Si": [2.46, 2.65, 2.67, 2.79]}, "next_atom_beyond_those_A": 2.95, "Voronoi_volume_A3": 13.9, "from_the_nearest_Ni_site_A": 1.33, "Bader_charge_e": -0.59}, "emptiest_Ni_site_before_it_was_emptied": {"height_A": 1.91, "neighbours_A": {"Si": [2.24, 2.25, 2.29, 2.29, 2.35, 2.35], "Ni": [2.54, 2.54, 2.55]}, "next_atom_beyond_those_A": 3.35, "Voronoi_volume_A3": 10.8}, "nearest_atom_to_that_site_now_A": 2.03, "P_to_that_A": 3.07, "host_atoms_well_off_their_sites": 1, "over_the_lowest_form_eV": {"r²SCAN": 0.64}}, {"form": "G", "P": {"height_A": 0.18, "neighbours_A": {"Ni": [2.21, 2.26, 2.35, 2.58], "Si": [2.46, 2.62, 2.69, 2.79]}, "next_atom_beyond_those_A": 2.95, "Voronoi_volume_A3": 13.9, "from_the_nearest_Ni_site_A": 1.83, "Bader_charge_e": -0.59}, "emptiest_Ni_site_before_it_was_emptied": {"height_A": 1.78, "neighbours_A": {"Si": [2.29, 2.31, 2.32, 2.32, 2.37, 2.37]}, "next_atom_beyond_those_A": 2.63, "Voronoi_volume_A3": 11.8}, "nearest_atom_to_that_site_now_A": 1.9, "P_to_that_A": 3.05, "host_atoms_well_off_their_sites": 1, "over_the_lowest_form_eV": {"r²SCAN": 0.64}}, {"form": "H", "P": {"height_A": 0.08, "neighbours_A": {"Ni": [2.2, 2.22, 2.3, 2.51], "Si": [2.47, 2.48, 2.7]}, "next_atom_beyond_those_A": 2.86, "Voronoi_volume_A3": 13.2, "from_the_nearest_Ni_site_A": 1.37, "Bader_charge_e": -0.62}, "emptiest_Ni_site_before_it_was_emptied": {"height_A": 1.78, "neighbours_A": {"Si": [2.29, 2.31, 2.32, 2.32, 2.37, 2.37]}, "next_atom_beyond_those_A": 2.63, "Voronoi_volume_A3": 11.8}, "nearest_atom_to_that_site_now_A": 1.94, "P_to_that_A": 4.55, "host_atoms_well_off_their_sites": 1, "over_the_lowest_form_eV": {"r²SCAN": 0.74}}, {"form": "I", "P": {"height_A": 0.69, "neighbours_A": {"Ni": [2.16, 2.32, 2.37], "Si": [2.24, 2.34]}, "next_atom_beyond_those_A": 2.67, "Voronoi_volume_A3": 12.8, "from_the_nearest_Ni_site_A": 0.43, "Bader_charge_e": -0.84}, "emptiest_Ni_site_before_it_was_emptied": {"height_A": 1.78, "neighbours_A": {"Si": [2.29, 2.31, 2.32, 2.32, 2.37, 2.37]}, "next_atom_beyond_those_A": 2.63, "Voronoi_volume_A3": 11.8}, "nearest_atom_to_that_site_now_A": 1.93, "P_to_that_A": 3.8, "host_atoms_well_off_their_sites": 2, "over_the_lowest_form_eV": {"r²SCAN": 0.9}}, {"form": "J", "P": {"height_A": 0.33, "neighbours_A": {"Ni": [2.22, 2.23, 2.27, 2.56], "Si": [2.54]}, "next_atom_beyond_those_A": 2.88, "Voronoi_volume_A3": 15.1, "from_the_nearest_Ni_site_A": 1.99, "Bader_charge_e": -0.32}, "antisites": ["P on Si, 2.4 Å from the empty site"], "atoms_between_sites": ["Ni", "Si", "Si", "Si", "Si"], "element_of_the_empty_site": "Ni", "emptiest_Ni_site_before_it_was_emptied": {"height_A": 0.34, "neighbours_A": {"Si": [2.26, 2.31, 2.32, 2.38, 2.42], "Ni": [2.54, 2.58, 2.65, 2.78, 2.82]}, "next_atom_beyond_those_A": 3.23, "Voronoi_volume_A3": 12.2}, "nearest_atom_to_that_site_now_A": 2.01, "P_to_that_A": 2.49, "host_atoms_well_off_their_sites": 4, "over_the_lowest_form_eV": {"r²SCAN": 1.03}}], "main_hops": [{"hop": 1, "between_forms": ["D", "J"], "atoms_that_move_A": [["Ni", 2.68], ["P", 1.21]], "P_at_the_top": {"height_A": 0.36, "neighbours_A": {"Ni": [2.17, 2.17, 2.19, 2.19]}, "next_atom_beyond_those_A": 2.89, "Voronoi_volume_A3": 14.7, "Bader_charge_e": -0.2}, "top_over_its_two_ends_eV": {"r²SCAN": [1.55, 0.7]}, "top_over_the_lowest_form_eV": {"r²SCAN": 1.73}}, {"hop": 2, "between_forms": ["one that isn't listed", "one that isn't listed"], "atoms_that_move_A": [["Ni", 2.51]], "Ni_at_the_top": {"height_A": 1.04, "neighbours_A": {"Si": [2.16, 2.18, 2.26]}, "next_atom_beyond_those_A": 2.59, "Voronoi_volume_A3": 14.0, "Bader_charge_e": -0.47}, "top_over_the_lowest_form_eV": {"r²SCAN": 1.8}}, {"hop": 3, "between_forms": ["B", "F"], "atoms_that_move_A": [["Ni", 3.75]], "Ni_at_the_top": {"height_A": 0.79, "neighbours_A": {"Si": [2.12, 2.17], "P": [2.23]}, "next_atom_beyond_those_A": 2.48, "Voronoi_volume_A3": 13.0, "Bader_charge_e": -0.39}, "top_over_its_two_ends_eV": {"r²SCAN": [1.81, 1.17]}, "top_over_the_lowest_form_eV": {"r²SCAN": 1.81}}, {"hop": 4, "between_forms": ["G", "I"], "atoms_that_move_A": [["Ni", 2.13], ["P", 1.98]], "P_at_the_top": {"height_A": 0.21, "neighbours_A": {"Ni": [2.28, 2.3, 2.31, 2.65], "Si": [2.4, 2.51, 2.64, 2.72]}, "next_atom_beyond_those_A": 2.95, "Voronoi_volume_A3": 13.0, "Bader_charge_e": -0.61}, "top_over_its_two_ends_eV": {"r²SCAN": [1.17, 0.91]}, "top_over_the_lowest_form_eV": {"r²SCAN": 1.81}}, {"hop": 5, "between_forms": ["H", "E"], "atoms_that_move_A": [["Ni", 2.5]], "Ni_at_the_top": {"height_A": 1.04, "neighbours_A": {"Si": [2.16, 2.18, 2.26]}, "next_atom_beyond_those_A": 2.59, "Voronoi_volume_A3": 14.0, "Bader_charge_e": -0.47}, "top_over_its_two_ends_eV": {"r²SCAN": [1.07, 1.48]}, "top_over_the_lowest_form_eV": {"r²SCAN": 1.81}}, {"hop": 6, "between_forms": ["A", "G"], "atoms_that_move_A": [["Ni", 3.75]], "Ni_at_the_top": {"height_A": 0.8, "neighbours_A": {"Si": [2.12, 2.16], "P": [2.23]}, "next_atom_beyond_those_A": 2.48, "Voronoi_volume_A3": 13.0, "Bader_charge_e": -0.39}, "top_over_its_two_ends_eV": {"r²SCAN": [1.81, 1.17]}, "top_over_the_lowest_form_eV": {"r²SCAN": 1.81}}, {"hop": 7, "between_forms": ["A", "one that isn't listed"], "atoms_that_move_A": [["Ni", 3.75]], "Ni_at_the_top": {"height_A": 0.79, "neighbours_A": {"Si": [2.12, 2.17], "P": [2.23]}, "next_atom_beyond_those_A": 2.49, "Voronoi_volume_A3": 13.0, "Bader_charge_e": -0.39}, "top_over_the_lowest_form_eV": {"r²SCAN": 1.81}}], "lowest_route_along_[010]": {"hops_in_a_repeat": 11, "repeat_A": {"[010]": 6.69, "[-101]": 0.0}, "highest_hop": 7, "migration_barrier_eV": {"r²SCAN": 1.81, "PBEsol": 1.78, "RPBE": 1.66}}, "lowest_route_along_[-101]": {"hops_in_a_repeat": 26, "repeat_A": {"[010]": 0.0, "[-101]": 7.56}, "highest_hop": 3, "migration_barrier_eV": {"r²SCAN": 1.81, "PBEsol": 1.78, "RPBE": 1.66}}}], "result": {"in the perfect crystal": {"migration_barrier_eV": {"r²SCAN": 2.38, "PBEsol": 2.33, "RPBE": 2.04}}, "along [010]": {"migration_barrier_eV": {"r²SCAN": 1.81, "PBEsol": 1.78, "RPBE": 1.66}}, "along [-101]": {"migration_barrier_eV": {"r²SCAN": 1.81, "PBEsol": 1.78, "RPBE": 1.66}}, "segregation_energy_eV_negative_if_bound": {"r²SCAN": -1.98, "PBEsol": -1.84, "RPBE": -1.66}, "easiest_top_over_the_lowest_state_in_the_perfect_crystal_eV": {"r²SCAN": -0.17, "PBEsol": -0.06, "RPBE": -0.01}, "easiest_direction_less_the_perfect_crystal_eV": {"r²SCAN": -0.57, "PBEsol": -0.55, "RPBE": -0.39}, "agreement": "The methods agree on the sign. In r²SCAN, PBEsol and RPBE the migration barrier is lower along the boundary. They span 0.18 eV, or 32% of the largest.", "with_the_segregation_energy_counted": {"about": "That difference plus the segregation energy is the change in the activation energy of the flux that this defect carries, while it's dilute and in equilibrium with the perfect crystal. A strongly bound one soon fills its sites, and then gains less. Another defect may carry more.", "easiest_direction_less_the_perfect_crystal_eV": {"r²SCAN": -2.55, "PBEsol": -2.39, "RPBE": -2.05}, "agreement": "The methods agree on the sign. In r²SCAN, PBEsol and RPBE that flux has a lower activation energy along the boundary. They span 0.50 eV, or 20% of the largest."}, "log10_rates": {"about": "The common logarithm of (kT/h) exp(−E/kT), per second, with that migration barrier as E. The prefactor is assumed, and entropies and correlation are left out, so it may be off by a few powers of ten. It's for a defect that is already there.", "at_100_C": {"easiest direction": {"r²SCAN": -11.6, "PBEsol": -11.2, "RPBE": -9.5, "spread": 2.1}, "perfect crystal": {"r²SCAN": -19.3, "PBEsol": -18.6, "RPBE": -14.7, "spread": 4.6}}, "at_400_C": {"easiest direction": {"r²SCAN": -0.4, "PBEsol": -0.2, "RPBE": 0.7, "spread": 1.1}, "perfect crystal": {"r²SCAN": -4.7, "PBEsol": -4.3, "RPBE": -2.1, "spread": 2.6}}}}, "structures": {"of": "P in place of Ni, with one Ni vacancy, at the boundary, relaxed in r²SCAN", "cell_A": [[6.6893, 7.5588, 0.0], [-6.6893, 7.5588, 0.0], [0.0, 0.0, 26.6576]], "boundary_at_z_A": 13.33, "symbols": "Si Si Si Si Si Si Si Si Si Si Si Si Si Si Si Si Ni Ni Ni Ni Ni Ni Ni Ni Ni Ni Ni Ni Ni Ni Ni Ni Ni Ni Ni Ni Ni Ni Ni Ni Si Si Si Si Si Si Si Si Si Si Si Si Si Si Si Si Si Si Si Si Si Si Si Si Si Si Si Si Si Si Si Si Si Si Si Si Si Si Si Si Si Si Si Si Si Si Si Si Si Si Si Si Si Si Si Si Si Si Si Si Si Si Si Si Si Si Si Si Si Si Si Si Si Si Si Si Si Si Si Si Si Si Si Si Si Si Si Si Si Si Si Si Si Si Si Si Ni Ni Ni Ni Ni Ni Ni Ni Ni Ni Ni Ni Ni Ni Ni Ni Ni Ni Ni Ni Ni Ni Ni Ni Ni Ni Ni Ni Ni Ni Ni Ni Ni Ni Ni Ni Ni Ni Ni Ni Ni Ni Ni Ni Ni Ni Ni Ni Ni Ni Ni Ni Ni Ni Ni Ni Ni Ni Ni Ni Ni Ni Ni Ni Ni Ni Ni Ni Ni Ni Ni Ni Ni Ni Ni Ni Ni Ni Ni Ni Ni Ni Ni Ni Ni Ni P", "lowest_form_A": [[2.51, 5.13, 0.21], [5.85, 4.46, 0.3], [0.84, 1.82, 1.82], [4.18, 1.82, 1.82], [0.84, 5.6, 24.84], [4.18, 5.6, 24.84], [5.85, 0.68, 26.36], [2.51, 1.35, 26.45], [2.51, 12.69, 0.21], [5.85, 12.02, 0.3], [0.84, 9.38, 1.82], [4.18, 9.38, 1.82], [0.84, 13.16, 24.84], [4.18, 13.16, 24.84], [5.85, 8.24, 26.36], [2.51, 8.91, 26.45], [0.57, 6.38, 0.34], [4.44, 6.38, 0.34], [0.96, 4.14, 1.7], [4.05, 4.14, 1.7], [2.51, 0.21, 1.78], [5.85, 0.26, 1.91], [5.85, 4.04, 24.75], [2.51, 3.99, 24.88], [0.96, 0.36, 24.96], [4.05, 0.36, 24.96], [4.44, 2.61, 26.31], [0.57, 2.6, 26.31], [0.57, 13.94, 0.34], [4.44, 13.94, 0.34], [0.96, 11.7, 1.7], [4.05, 11.7, 1.7], [2.51, 7.77, 1.78], [5.85, 7.82, 1.91], [5.85, 11.6, 24.75], [2.51, 11.55, 24.88], [0.96, 7.92, 24.96], [4.05, 7.92, 24.96], [4.44, 10.16, 26.31], [0.57, 10.16, 26.31], [0.84, 6.3, 2.58], [4.18, 6.3, 2.58], [5.85, 4.37, 3.2], [2.51, 4.4, 3.32], [2.51, 1.3, 3.82], [5.85, 1.3, 3.88], [4.18, 5.96, 5.7], [0.84, 5.95, 5.69], [4.18, 2.86, 6.29], [0.84, 2.86, 6.29], [5.86, 0.93, 7.01], [2.5, 0.94, 7.02], [5.84, 5.4, 7.66], [2.52, 5.41, 7.67], [0.84, 2.5, 9.43], [4.18, 2.51, 9.47], [4.18, 6.95, 10.08], [0.79, 6.99, 10.09], [5.87, 5.09, 10.9], [2.49, 5.08, 10.9], [5.89, 1.98, 11.46], [2.47, 1.98, 11.46], [0.8, 6.86, 12.98], [4.18, 7.04, 13.04], [4.18, 2.17, 13.45], [0.81, 3.07, 13.58], [2.53, 5.75, 15.3], [5.83, 5.74, 15.3], [2.5, 1.25, 15.89], [5.87, 1.25, 15.89], [0.87, 3.21, 16.52], [4.18, 3.13, 16.68], [4.18, 6.26, 17.25], [0.82, 6.27, 17.22], [2.51, 1.61, 19.01], [5.85, 1.6, 19.03], [2.5, 4.71, 19.66], [5.86, 4.71, 19.66], [0.82, 6.63, 20.36], [4.18, 6.64, 20.37], [0.84, 2.17, 20.96], [4.18, 2.16, 20.99], [5.86, 5.08, 22.78], [2.5, 5.08, 22.83], [2.51, 0.62, 23.34], [5.85, 0.59, 23.47], [0.83, 2.52, 24.07], [4.18, 2.52, 24.07], [0.83, 13.86, 2.58], [4.18, 13.86, 2.58], [5.86, 11.93, 3.19], [2.51, 11.96, 3.31], [2.51, 8.86, 3.82], [5.85, 8.86, 3.88], [4.18, 13.5, 5.67], [0.83, 13.51, 5.69], [4.18, 10.42, 6.28], [0.83, 10.42, 6.29], [5.85, 8.49, 7.02], [2.51, 8.49, 7.03], [5.86, 12.95, 7.63], [2.49, 12.96, 7.64], [0.83, 10.06, 9.43], [4.18, 10.05, 9.46], [4.18, 14.51, 9.98], [0.88, 14.55, 10.09], [5.87, 12.62, 10.72], [2.49, 12.62, 10.72], [5.85, 9.56, 11.48], [2.51, 9.56, 11.48], [0.87, 14.42, 12.98], [4.18, 13.82, 13.11], [4.18, 10.3, 13.51], [0.87, 10.62, 13.58], [2.5, 13.31, 15.13], [5.86, 13.3, 15.13], [2.5, 8.86, 15.92], [5.86, 8.86, 15.92], [0.8, 10.77, 16.52], [4.18, 10.74, 16.63], [4.18, 13.81, 17.14], [0.85, 13.83, 17.22], [2.49, 9.18, 19.0], [5.87, 9.18, 19.02], [2.51, 12.26, 19.62], [5.85, 12.26, 19.62], [0.84, 14.19, 20.36], [4.18, 14.19, 20.36], [0.84, 9.73, 20.96], [4.18, 9.72, 20.97], [5.85, 12.64, 22.78], [2.51, 12.64, 22.83], [2.51, 8.18, 23.34], [5.86, 8.15, 23.46], [0.83, 10.08, 24.07], [4.18, 10.08, 24.07], [0.83, 2.87, 4.02], [4.18, 2.86, 4.02], [2.51, 6.61, 4.14], [5.85, 6.57, 4.14], [4.18, 0.65, 5.45], [0.84, 0.66, 5.45], [5.85, 4.37, 5.51], [2.51, 4.37, 5.55], [4.18, 6.98, 7.82], [0.83, 6.98, 7.81], [5.84, 3.14, 7.86], [2.51, 3.14, 7.86], [0.87, 4.78, 9.2], [4.18, 4.77, 9.25], [5.84, 0.93, 9.28], [2.52, 0.94, 9.28], [0.83, 3.57, 11.41], [4.18, 3.55, 11.52], [5.86, 7.28, 11.56], [2.49, 7.28, 11.56], [6.15, 1.18, 13.66], [2.21, 1.18, 13.66], [5.66, 3.49, 14.96], [2.7, 3.49, 14.96], [4.18, 7.36, 15.24], [0.88, 7.28, 15.18], [5.86, 4.68, 17.39], [2.51, 4.68, 17.39], [4.18, 0.94, 17.45], [0.84, 0.99, 17.44], [2.5, 6.91, 18.8], [5.86, 6.91, 18.81], [0.85, 3.2, 18.83], [4.18, 3.2, 18.89], [2.51, 0.58, 21.12], [5.86, 0.58, 21.16], [0.83, 4.43, 21.2], [4.18, 4.43, 21.22], [5.86, 2.79, 22.52], [2.5, 2.83, 22.52], [0.83, 6.64, 22.63], [4.18, 6.64, 22.64], [0.83, 10.43, 4.02], [4.18, 10.43, 4.02], [2.5, 14.17, 4.13], [5.86, 14.13, 4.14], [4.17, 8.22, 5.45], [0.85, 8.22, 5.45], [5.86, 11.93, 5.49], [2.5, 11.92, 5.54], [4.18, 14.54, 7.76], [0.83, 14.54, 7.81], [5.85, 10.69, 7.86], [2.51, 10.7, 7.86], [0.8, 12.34, 9.2], [4.18, 12.31, 9.17], [5.86, 8.49, 9.29], [2.51, 8.49, 9.29], [0.84, 11.13, 11.41], [4.18, 11.16, 11.46], [5.7, 14.79, 11.61], [2.66, 14.79, 11.61], [2.32, 12.5, 12.97], [6.04, 12.49, 12.97], [5.96, 8.7, 13.66], [2.41, 8.7, 13.66], [5.78, 11.0, 15.04], [2.58, 11.0, 15.04], [4.18, 14.92, 15.1], [0.79, 14.84, 15.18], [5.86, 12.26, 17.35], [2.5, 12.26, 17.35], [4.18, 8.54, 17.48], [0.83, 8.55, 17.44], [2.52, 14.47, 18.78], [5.84, 14.46, 18.78], [0.82, 10.76, 18.83], [4.18, 10.76, 18.86], [2.5, 8.15, 21.12], [5.86, 8.15, 21.16], [0.86, 11.99, 21.2], [4.18, 11.98, 21.2], [5.85, 10.35, 22.52], [2.51, 10.39, 22.52], [0.84, 14.2, 22.63], [4.18, 14.2, 22.63], [4.18, 4.61, 13.49]], "top_of_the_easiest_route_A": [[2.51, 5.13, 0.21], [5.85, 4.46, 0.3], [0.84, 1.82, 1.82], [4.18, 1.82, 1.82], [0.84, 5.6, 24.84], [4.18, 5.6, 24.84], [5.85, 0.68, 26.36], [2.51, 1.35, 26.45], [2.51, 12.69, 0.21], [5.85, 12.02, 0.3], [0.84, 9.38, 1.82], [4.18, 9.38, 1.82], [0.84, 13.16, 24.84], [4.18, 13.16, 24.84], [5.85, 8.24, 26.36], [2.51, 8.91, 26.45], [0.57, 6.38, 0.34], [4.44, 6.38, 0.34], [0.96, 4.14, 1.7], [4.05, 4.14, 1.7], [2.51, 0.21, 1.78], [5.85, 0.26, 1.91], [5.85, 4.04, 24.75], [2.51, 3.99, 24.88], [0.96, 0.36, 24.96], [4.05, 0.36, 24.96], [4.44, 2.61, 26.31], [0.57, 2.6, 26.31], [0.57, 13.94, 0.34], [4.44, 13.94, 0.34], [0.96, 11.7, 1.7], [4.05, 11.7, 1.7], [2.51, 7.77, 1.78], [5.85, 7.82, 1.91], [5.85, 11.6, 24.75], [2.51, 11.55, 24.88], [0.96, 7.92, 24.96], [4.05, 7.92, 24.96], [4.44, 10.16, 26.31], [0.57, 10.16, 26.31], [0.84, 6.31, 2.58], [4.19, 6.31, 2.58], [5.86, 4.38, 3.2], [2.52, 4.42, 3.31], [2.52, 1.32, 3.82], [5.86, 1.32, 3.88], [4.2, 5.99, 5.7], [0.85, 5.97, 5.67], [4.21, 2.9, 6.29], [0.84, 2.9, 6.28], [5.87, 0.98, 7.01], [2.52, 0.98, 7.0], [5.9, 5.45, 7.66], [2.54, 5.44, 7.65], [0.85, 2.54, 9.42], [4.24, 2.57, 9.41], [4.17, 7.06, 10.11], [0.86, 6.99, 9.99], [5.89, 5.18, 10.89], [2.56, 5.1, 10.72], [5.85, 2.02, 11.48], [2.57, 2.14, 11.38], [0.84, 6.31, 13.1], [4.2, 6.86, 12.99], [4.26, 3.18, 13.58], [0.82, 3.02, 13.54], [2.49, 5.7, 15.15], [5.45, 5.34, 15.42], [2.5, 1.21, 15.87], [5.79, 1.11, 15.92], [0.82, 3.08, 16.58], [4.21, 3.09, 16.57], [4.13, 6.21, 17.33], [0.81, 6.18, 17.15], [2.5, 1.58, 19.01], [5.83, 1.54, 19.04], [2.49, 4.65, 19.63], [5.85, 4.67, 19.71], [0.8, 6.59, 20.37], [4.17, 6.6, 20.36], [0.82, 2.13, 20.97], [4.17, 2.14, 20.97], [5.85, 5.07, 22.77], [2.49, 5.07, 22.83], [2.51, 0.61, 23.34], [5.84, 0.58, 23.47], [0.82, 2.52, 24.07], [4.18, 2.52, 24.08], [0.83, 13.87, 2.58], [4.18, 13.87, 2.58], [5.85, 11.94, 3.19], [2.51, 11.98, 3.32], [2.52, 8.87, 3.82], [5.86, 8.88, 3.88], [4.19, 13.54, 5.68], [0.85, 13.56, 5.7], [4.18, 10.46, 6.29], [0.85, 10.45, 6.28], [5.86, 8.53, 7.01], [2.52, 8.54, 7.03], [5.85, 12.99, 7.63], [2.5, 13.02, 7.66], [0.86, 10.14, 9.51], [4.18, 10.12, 9.42], [4.27, 14.62, 10.06], [0.87, 14.6, 10.09], [5.84, 12.66, 10.71], [2.53, 12.76, 10.96], [5.85, 9.67, 11.42], [2.54, 9.58, 11.49], [0.96, 15.59, 12.92], [4.2, 14.39, 12.96], [4.13, 10.68, 13.58], [0.83, 9.7, 13.46], [2.26, 13.3, 15.2], [5.78, 13.27, 15.14], [2.52, 8.72, 15.91], [5.89, 8.71, 15.86], [0.83, 10.58, 16.72], [4.09, 10.72, 16.52], [4.15, 13.73, 17.21], [0.77, 13.82, 17.06], [2.49, 9.12, 19.01], [5.84, 9.13, 19.02], [2.49, 12.24, 19.62], [5.83, 12.2, 19.62], [0.83, 14.15, 20.37], [4.16, 14.16, 20.35], [0.83, 9.68, 21.0], [4.17, 9.7, 20.96], [5.84, 12.62, 22.76], [2.51, 12.62, 22.83], [2.51, 8.17, 23.34], [5.85, 8.13, 23.46], [0.83, 10.08, 24.07], [4.18, 10.08, 24.08], [0.84, 2.89, 4.01], [4.2, 2.88, 4.02], [2.52, 6.62, 4.13], [5.86, 6.59, 4.14], [4.19, 0.69, 5.45], [0.85, 0.7, 5.44], [5.87, 4.41, 5.51], [2.53, 4.4, 5.54], [4.2, 7.03, 7.82], [0.85, 7.02, 7.77], [5.9, 3.19, 7.86], [2.53, 3.19, 7.85], [0.85, 4.81, 9.16], [4.25, 4.85, 9.2], [5.91, 1.0, 9.28], [2.55, 1.01, 9.25], [0.86, 3.67, 11.42], [4.27, 3.65, 11.41], [5.88, 7.37, 11.58], [2.38, 7.26, 11.62], [2.71, 4.94, 12.97], [5.55, 1.13, 13.67], [2.9, 1.28, 13.6], [6.05, 3.28, 15.01], [2.48, 3.4, 15.05], [4.22, 7.2, 15.21], [0.82, 7.3, 15.12], [5.86, 4.6, 17.46], [2.47, 4.63, 17.36], [4.15, 0.89, 17.47], [0.83, 0.92, 17.43], [2.46, 6.86, 18.8], [5.86, 6.87, 18.8], [0.82, 3.14, 18.84], [4.18, 3.15, 18.85], [2.5, 0.55, 21.12], [5.83, 0.55, 21.17], [0.82, 4.39, 21.2], [4.15, 4.4, 21.21], [5.84, 2.78, 22.52], [2.5, 2.82, 22.52], [0.82, 6.63, 22.63], [4.18, 6.62, 22.63], [0.84, 10.44, 4.02], [4.18, 10.44, 4.02], [2.51, 14.19, 4.13], [5.86, 14.14, 4.13], [4.18, 8.25, 5.45], [0.86, 8.24, 5.45], [5.86, 11.96, 5.5], [2.51, 11.97, 5.55], [4.2, 14.59, 7.79], [0.85, 14.6, 7.82], [5.86, 10.74, 7.84], [2.5, 10.75, 7.87], [0.87, 12.4, 9.27], [4.14, 12.41, 9.2], [5.86, 8.55, 9.28], [2.51, 8.55, 9.3], [0.85, 11.21, 11.58], [4.14, 11.2, 11.4], [6.02, 14.82, 11.61], [2.59, 14.98, 11.51], [5.68, 12.49, 12.96], [5.6, 8.84, 13.62], [2.8, 8.71, 13.68], [5.86, 10.96, 15.05], [2.26, 10.96, 15.0], [4.02, 14.75, 15.17], [-0.14, 14.16, 14.12], [5.84, 12.18, 17.34], [2.44, 12.2, 17.36], [4.19, 8.49, 17.45], [0.82, 8.41, 17.48], [2.47, 14.42, 18.77], [5.83, 14.4, 18.78], [0.82, 10.7, 18.92], [4.16, 10.7, 18.82], [2.5, 8.1, 21.12], [5.84, 8.12, 21.16], [0.85, 11.95, 21.23], [4.16, 11.96, 21.19], [5.84, 10.34, 22.52], [2.51, 10.37, 22.53], [0.83, 14.19, 22.64], [4.18, 14.19, 22.63], [7.46, 4.63, 13.63]]}, "notes_on_the_results": {"doubts": ["For P in place of Ni, with one Ni vacancy, at the boundary: its route along [-101] passes a form with an atom on another element's site, and such routes weren't sought systematically.", "For P in place of Ni, with one Ni vacancy, in the perfect crystal: its lowest form has an atom on another element's site, and might come apart. Such forms weren't sought systematically, so other cells may have one that was missed. In r²SCAN, at the relaxations' settings, it lies 0.52 eV under the lowest relaxed form with none, from which its barriers would be that much lower. Its routes don't pass that form, so its barriers assume equilibrium between the forms, and leaving it may take more."]}, "run_times": ["search for forms and paths on the learned potential PET-MAD, 2 runs (223 atoms): 168 to 10,308 s each on 16 vCPUs (Intel Xeon).", "r²SCAN relaxations of forms, paths and saddles in the DFT code, 17 runs (223 atoms): 14 to 213 s each on one H100.", "force constants on the learned potential PET-MAD, from which DFT's optimiser starts, 15 runs (223 atoms): 62 to 442 s each on 8 vCPUs (AMD EPYC, Intel Xeon).", "search for forms and paths on the learned potential PET-MAD, 15 runs (95 to 223 atoms): 3 to 1,110 s each on 8 vCPUs (AMD EPYC, Intel Xeon).", "r²SCAN single point, with a search for lower electronic states, in the DFT code, 17 runs (223 atoms): 53 to 68 s each on one H100.", "PBEsol stresses of the perfect crystal, for its lattice, in the DFT code (8 atoms): 54 s on 16 vCPUs (AMD EPYC).", "PBEsol single point, with a search for lower electronic states, in the DFT code, 5 runs (223 atoms): 27 to 36 s each on one H100.", "RPBE stresses of the perfect crystal, for its lattice, in the DFT code (8 atoms): 49 s on 16 vCPUs (AMD EPYC).", "RPBE single point, with a search for lower electronic states, in the DFT code, 5 runs (223 atoms): 29 to 44 s each on one H100.", "r²SCAN single point, with a search for lower electronic states, in the DFT code (224 atoms): 55 s on one H200.", "PBEsol single point, with a search for lower electronic states, in the DFT code (224 atoms): 27 s on one H200.", "RPBE single point, with a search for lower electronic states, in the DFT code (224 atoms): 39 s on one H200.", "r²SCAN relaxations of forms, paths and saddles in the DFT code, 6 runs (95 atoms): 174 to 1,614 s each on 8 vCPUs (AMD EPYC 9755).", "r²SCAN single point, with a search for lower electronic states, in the DFT code, 6 runs (95 to 96 atoms): 413 to 569 s each on 8 vCPUs (AMD EPYC, AMD EPYC 9755).", "PBEsol single point, with a search for lower electronic states, in the DFT code, 3 runs (95 to 96 atoms): 172 to 252 s each on 8 vCPUs (AMD EPYC, AMD EPYC 9755).", "RPBE single point, with a search for lower electronic states, in the DFT code, 3 runs (95 to 96 atoms): 156 to 213 s each on 8 vCPUs (AMD EPYC, AMD EPYC 9755)."]}